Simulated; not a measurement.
{"formula": "CaMg4Sn3", "space_group": "P4/mmm", "property": "optical response and colour of a metal", "method": {"name": "r²SCAN", "program": "dft", "known_error": "In our tests on 21 metals, its reflectance near 633 nm missed the measured one by 4 percentage points in the median, but by 19 to 28 in copper, TiN and AuAl₂, and in an earlier test by 38 in VN."}, "notes": ["The spectrum is that of independent particles, without local fields or spin–orbit coupling. The free electrons' damping isn't calculated, but taken as 0.1 eV. The transitions between bands are smeared by 0.1 eV, and their lifetimes, which would smooth peaks and dips, are left out.", "A reflectance is a flat surface's at normal incidence, and the colour is that of its mirror reflection in daylight. They and ε are means over polarisations. The film is free-standing and has that mean ε, and the sunlight is AM1.5G. The sphere is far smaller than the wavelength, and a value for a range is a mean over photon energy.", "The lowest plasmon is taken as the first energy at which ε₁ rises through zero with an ε₂ under 2, or under 5 if that zero is sharp. The strongest peak of energy loss can lie far higher. Over 8 eV ε₁ often grazes zero, so the plasmon can be many eV wide, and another zero could have counted. Its energy hasn't been tested against measurement."], "structure": {"cell": {"a": 4.726, "c": 9.508}, "sites": [["Ca", "1a", 0, 0, 0], ["Mg", "4i", 0, 0.5, 0.3193], ["Sn", "1b", 0, 0, 0.5], ["Sn", "2h", 0.5, 0.5, 0.1481]], "relaxed_in": "r²SCAN", "starting_structure": "a calculated one from the Open Quantum Materials Database"}, "values": {"unscreened_plasma_energy_of_free_electrons_eV": 1.91, "least_unscreened_plasma_energy_over_polarisations_eV": 1.68, "polarisation_of_plasmon_and_onset": "across c", "lowest_plasmon_eV": 12.2, "interband_onset_eV": null, "reflectance_percent": {"450 nm": 58, "550 nm": 54, "633 nm": 51, "650 nm": 50}, "permittivity_at_633_nm": {"ε1": 23, "ε2": 20}, "interband_ε2": {"0.5 eV": 2.8, "0.75 eV": 2.6, "1 eV": 3.6, "1.25 eV": 6.4, "1.5 eV": 11, "2 eV": 21, "3 eV": 28, "5 eV": 4.7}, "colour_CIELAB": {"L*": 79, "a*": -1, "b*": -4, "C*": 4}, "sunlight_absorbed_by_an_opaque_piece_percent": 52, "daylight_through_a_10_nm_film_percent": 15, "width_of_hyperbolic_range_eV": 0.0, "absorption_of_a_small_sphere_in_water_um2_per_um3": {"400 to 700 nm": 7.3, "700 to 1350 nm": 1.5}, "mean_interband_ε2_from_800_to_2500_nm": 5.0}, "ground_state": {"method": "r²SCAN", "program": "dft", "energy_above_hull_meV_per_atom": 47, "magnetic_order": "none"}, "notes_on_the_results": {"notes": ["The free electrons' plasma energy is 1.91 eV (2.0 across c and 1.7 along c). The plasmon is given for light polarised across c, where the crystal conducts best. That polarisation's ε₁ first rises through zero at 0.48 eV, but with an ε₂ of 6.0 that is too damped to count as a plasmon. The lowest zero that is sharp, or has little loss, is the plasmon at 12.20 eV.", "Up to 8 eV, the mean ε₂ of the transitions between bands has a local peak of 31 at 2.5 eV. For light polarised across c, the ε₂ of the transitions between bands is already over 1 at 0.3 eV, the lowest energy that is looked at, so no onset is given. A clear window, in which it stays under 1 just above the plasmon, is looked for only where the plasmon lies under 5 eV.", "At 633 nm, depending on the polarisation, it reflects 49% across c and 54% along c, a contrast of 5 points.", "The absorption of a small sphere of it in water has no strong, clear peak between 0.5 and 5 eV, but rises to 88 μm² per μm³ by 5 eV. The sphere's plasmon needs ε₁ near −3.5 and a small ε₂.", "From 2.72 eV to 2.92 eV, ε₁ is negative for one polarisation and positive for another, and that is the widest of several such stretches. But to count as hyperbolic it has to be larger in size than ε₂ in both, and no such range is 0.05 eV wide. Within that stretch it comes nearest at 2.83 eV, where ε is 2.8 + 26i across c and −3.7 + 34i along c."]}, "run_times": {"this_property": ["r²SCAN single point with independent-particle optics (8 atoms, 294 k-points, 147-point k-mesh for the optics, 111 bands, k·p interpolation between the k-points): 68 s on 4 vCPUs (AMD EPYC)."]}}